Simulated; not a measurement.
{"formula": "KSb5S8", "space_group": "Pc", "property": "relaxed structure and ground state", "method": {"name": "r²SCAN", "program": "dft", "spin_orbit_shift_from": {"band gap": "r²SCAN+SOC", "formation energy": "r²SCAN+SOC"}, "in_general": "The crystal is relaxed with density functional theory in a plane-wave PAW code, using r²SCAN, a meta-GGA functional, with spin. DFT starts from a learned potential's guess (PET-MAD or PET-OMat) where that lies near the starting structure, and from the starting structure too where the guess goes far. A few collinear magnetic orders are tried wherever a moment survives, and the relaxation keeps the starting symmetry unless such an order lowers it. All this is at 0 K, for perfectly ordered crystals, without zero-point energy, spin–orbit coupling, a Hubbard U or long-range dispersion forces."}, "values": {"volume_Å3_per_atom": 27.13, "density_g_per_cm3": 3.95, "formation_energy_eV_per_atom": -0.478, "cohesive_energy_eV_per_atom": 3.14, "band_gap_eV": 1.88, "least_direct_gap_eV": 1.9, "formation_energy_with_spin_orbit_eV_per_atom": -0.47, "band_gap_with_spin_orbit_eV": 1.8, "magnetic_order": "none"}, "structure": {"cell": {"a": 8.353, "b": 19.694, "c": 12.356, "beta": 131.64}, "sites": [["K", "2a", 0, 0.0511, 0], ["K", "2a", 0.0741, 0.4421, 0.2729], ["Sb", "2a", 0.0593, 0.1261, 0.7341], ["Sb", "2a", 0.2728, 0.2602, 0.2592], ["Sb", "2a", 0.2948, 0.2325, 0.5699], ["Sb", "2a", 0.4422, 0.3723, 0.0604], ["Sb", "2a", 0.4899, 0.0447, 0.4671], ["Sb", "2a", 0.5005, 0.4614, 0.7216], ["Sb", "2a", 0.6861, 0.1499, 0.3075], ["Sb", "2a", 0.6961, 0.2165, 0.0102], ["Sb", "2a", 0.8794, 0.2887, 0.8215], ["Sb", "2a", 0.9313, 0.3514, 0.5395], ["S", "2a", 0.0468, 0.1614, 0.2153], ["S", "2a", 0.0604, 0.3995, 0.8568], ["S", "2a", 0.0765, 0.1105, 0.5454], ["S", "2a", 0.103, 0.4603, 0.559], ["S", "2a", 0.2534, 0.2793, 0.7343], ["S", "2a", 0.3102, 0.2284, 0.089], ["S", "2a", 0.412, 0.0799, 0.9536], ["S", "2a", 0.4718, 0.4063, 0.263], ["S", "2a", 0.5214, 0.34, 0.6118], ["S", "2a", 0.5179, 0.0372, 0.2827], ["S", "2a", 0.5426, 0.4937, 0.0552], ["S", "2a", 0.6342, 0.1978, 0.4657], ["S", "2a", 0.6548, 0.1686, 0.8128], ["S", "2a", 0.8648, 0.3233, 0.0104], ["S", "2a", 0.8679, 0.0168, 0.684], ["S", "2a", 0.9297, 0.2959, 0.3612]], "relaxed_in": "r²SCAN", "starting_structure": "a calculated one from the Materials Project", "before_relaxation": {"space_group": "Pc", "cell": {"a": 8.375, "b": 19.658, "c": 12.339, "beta": 131.91}, "sites": [["K", "2a", 0, 0.0506, 0], ["K", "2a", 0.0701, 0.4425, 0.2672], ["Sb", "2a", 0.0694, 0.1277, 0.739], ["Sb", "2a", 0.2727, 0.2591, 0.261], ["Sb", "2a", 0.2852, 0.2284, 0.5671], ["Sb", "2a", 0.4382, 0.3729, 0.059], ["Sb", "2a", 0.4984, 0.0451, 0.4709], ["Sb", "2a", 0.4991, 0.4591, 0.72], ["Sb", "2a", 0.6744, 0.1516, 0.2994], ["Sb", "2a", 0.695, 0.2163, 0.0095], ["Sb", "2a", 0.8708, 0.2893, 0.8156], ["Sb", "2a", 0.9265, 0.3507, 0.5367], ["S", "2a", 0.0456, 0.1606, 0.2173], ["S", "2a", 0.0553, 0.4003, 0.8542], ["S", "2a", 0.0817, 0.1117, 0.5479], ["S", "2a", 0.1004, 0.459, 0.5546], ["S", "2a", 0.2536, 0.2793, 0.734], ["S", "2a", 0.3062, 0.2233, 0.0896], ["S", "2a", 0.4256, 0.0807, 0.9591], ["S", "2a", 0.4696, 0.4059, 0.2628], ["S", "2a", 0.5157, 0.341, 0.6089], ["S", "2a", 0.5184, 0.037, 0.2827], ["S", "2a", 0.5389, 0.4934, 0.0532], ["S", "2a", 0.6364, 0.1969, 0.4676], ["S", "2a", 0.6543, 0.1684, 0.8114], ["S", "2a", 0.8676, 0.3228, 0.0107], ["S", "2a", 0.8795, 0.0176, 0.6876], ["S", "2a", 0.9205, 0.2935, 0.3573]]}}, "notes_on_the_results": {"notes": ["Relaxed KSb₅S₈: space group Pc, 56 atoms in the primitive cell, 27.13 Å³ per atom, 3.95 g/cm³", "Neighbours: K1 has 8 S at 3.19 to 3.89 Å [1 more S at 4.04 Å]. K2 has 9 S at 3.31 to 3.84 Å. Sb1, Sb4 and Sb10 have 4 S (3 at 2.44 to 2.55 and 1 at 3.14 to 3.19 Å) [SbS₃ trigonal pyramid; more S from 3.42 Å]. Sb2 has 5 S (3 at 2.40 to 2.63, 1 at 2.95 and 1 at 3.31 Å) [1 more S at 3.71 Å]. Sb3 has 5 S at 2.46 to 2.91 Å [SbS₅ square pyramid]. Sb5 has 4 S (3 at 2.44 to 2.52 and 1 at 3.25 Å) [SbS₃ trigonal pyramid; 1 more S at 3.65 Å]. Sb6 has 4 S at 2.47 to 2.81 Å [SbS₄, all to one side, with angles of 79 to 163°]. Sb7 has 5 S (4 at 2.46 to 2.88 and 1 at 3.33 Å) [1 more S at 3.60 Å]. Sb8 has 5 S (3 at 2.42 to 2.53 and 2 at 3.17 to 3.34 Å) [SbS₃ trigonal pyramid; 1 more S at 3.72 Å]. Sb9 has 5 S (3 at 2.51 to 2.53 and 2 at 2.98 to 3.08 Å). S1 and S2 have 2 Sb at 2.47 to 2.52 Å (95 to 102° apart) and 1 K at 3.25 to 3.31 Å. S3 has 3 Sb (1 at 2.45, 1 at 2.67 and 1 at 2.91 Å) and 1 K at 3.22 Å. S4, S10, S11 and S15 have 2 Sb at 2.44 to 2.55 Å (95 to 117° apart) and 2 K at 3.30 to 3.48 Å. S5 has 3 Sb (1 at 2.46, 1 at 2.54 and 1 at 3.17 Å, the nearest two 94° apart). S6 has 4 Sb (1 at 2.40 and 3 at 2.88 to 3.14 Å). S7 and S16 have 4 Sb (2 at 2.45 to 2.66 and 2 at 3.33 to 3.60 Å, the nearest two 91 to 120° apart) and 1 K at 3.56 to 3.89 Å. S8 has 4 Sb (2 at 2.44 to 2.69 and 2 at 3.19 to 3.31 Å, the nearest two 92° apart) and 1 K at 3.48 Å. S9 has 3 Sb (1 at 2.53, 1 at 2.65 and 1 at 2.81 Å) and 1 K at 3.84 Å. S12 has 4 Sb (2 at 2.46 to 2.63 and 2 at 3.15 to 3.25 Å, the nearest two 96° apart). S13 has 3 Sb (1 at 2.42, 1 at 2.76 and 1 at 2.98 Å) and 1 K at 3.19 Å. S14 has 3 Sb (1 at 2.51, 1 at 2.53 and 1 at 2.95 Å, the nearest two 98° apart) and 1 K at 3.39 Å. The shortest Sb–Sb distance is 3.65 Å and K–Sb 3.92 Å.", "DFT ends in this structure both from the starting structure and from a learned potential's guess.", "Formation energy: −0.478 eV per atom, from bcc K (space group Im-3m), rhombohedral Sb (space group R-3m) and orthorhombic S₈ (space group Fddd).", "Magnetism: no moments survive from a start with parallel spins.", "Band gap (r²SCAN): 1.88 eV, indirect, from a point near k = (0.24, 0.07, 0.21) to a point near k = (0.18, 0.01, 0.14). At their nearest, the two edges' k-points lie 0.10 Å⁻¹ apart. The least direct gap is 1.90 eV, at a point near k = (0.24, 0.07, 0.13). Here k is in the reciprocal axes of the conventional cell.", "Band gap in r²SCAN, with spin–orbit coupling: 1.80 eV, against 1.88 eV without it. With it the gap is direct, or nearly so.", "In r²SCAN the coupling raises the formation energy by 0.008 eV per atom, to −0.470."]}, "run_times": {"this_calculation": ["The learned potential PET-MAD, first guess at the structure, which DFT may not use (56 atoms): 15 s on 4 vCPUs (Intel Xeon).", "r²SCAN single point, 4 runs (56 atoms): from 13 s (6 k-points) to 57 s (24 k-points) on 16 vCPUs, summing to 2.8 min.", "r²SCAN relaxation, 2 runs (56 atoms): 50 s (8 k-points, 8 steps) and 62 s (6 k-points, 9 steps) on 16 vCPUs (AMD EPYC).", "r²SCAN single point with band energies, 3 runs (56 atoms, 8 k-points): from 70 s (bands at 27 k-points) to 1.9 min (bands at 42 k-points) on 16 vCPUs (AMD EPYC), summing to 4.7 min.", "r²SCAN+SOC single point with band energies (56 atoms, 6 k-points, bands at 13 k-points): 2.8 min on 16 vCPUs (Intel Xeon).", "Together these used 3.3 vCPU-hours."]}}